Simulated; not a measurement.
{"formula": "AgCo3(HPO4)2(PO4)", "space_group": "C2/c", "property": "refractive index and optical absorption", "method": {"name": "r²SCAN+U by independent particles, moved to HSE06's gap, without excitons, local fields, phonons or spin–orbit coupling", "program": "dft", "known_error": "We have no test on magnets, and in our tests on 54 other crystals with direct gaps over 1.2 eV, it missed the refractive index measured below the gap by 3% on average."}, "notes": ["In a magnet one shift for all transitions is crude, and those within an ion's own shell, which colour many such crystals, are missing.", "The onsets share the error of HSE06's gap. In our tests on 44 magnetic insulators of 3d metals, HSE06 missed the measured gap, mostly an edge of absorption, by 0.7 eV on average, and was usually too wide.", "Coordinates of k are in the reciprocal axes of the conventional cell.", "The remaining notes are on the crystal's structure and ground state.", "In our tests on oxides, the gap in r²SCAN with a U missed measured ones by 0.5 eV on average, and was about as often too wide as too narrow.", "r²SCAN+U can choose the wrong magnetic order, or give one to a crystal that really has none."], "caution": "The crystal's structure or ground state is in some doubt; see the notes after the results.", "values": {"refractive_index_at_long_wavelengths": 1.75, "electronic_permittivity": 3.05, "refractive_index_at_589_nm": 1.77, "refractive_index_at_589_nm_by_polarisation": {"nearly perpendicular to the ab plane": 1.74, "at 9° from a": 1.76, "along b": 1.79}, "birefringence_at_long_wavelengths": 0.044, "birefringence_at_589_nm": 0.046, "abbe_number": 57, "onset_of_direct_absorption_at_1_per_μm_eV": 4.93, "onset_above_band_gap_eV": 0.53, "onset_of_direct_absorption_at_10_per_μm_eV": 6.06, "direct_absorption_at_589_nm_per_μm": 0, "efficiency_of_an_ideal_solar_cell_0.5_μm_thick_by_direct_absorption_percent": 0.0}, "structure": {"cell": {"a": 11.969, "b": 12.201, "c": 6.513, "beta": 114.28}, "sites": [["Ag", "4e", 0, 0.0415, 0.25], ["Co", "4e", 0, 0.7221, 0.25], ["Co", "8f", 0.2118, 0.1634, 0.6217], ["H", "8f", 0.1171, 0.4905, 0.8107], ["P", "4e", 0, 0.3191, 0.25], ["P", "8f", 0.2195, 0.1122, 0.1107], ["O", "8f", 0.0354, 0.2451, 0.4625], ["O", "8f", 0.1076, 0.3934, 0.2678], ["O", "8f", 0.1405, 0.4072, 0.8438], ["O", "8f", 0.1564, 0.1727, 0.8867], ["O", "8f", 0.161, 0, 0.1028], ["O", "8f", 0.2162, 0.1802, 0.3046]], "relaxed_in": "r²SCAN+U (U = 2.3 eV on Co)", "starting_structure": "a measured one from the Crystallography Open Database"}, "ground_state": {"method": "r²SCAN+U", "program": "dft", "energy_above_hull_meV_per_atom": 0, "magnetic_order": "ferrimagnetic", "kind_of_order_is_decided_in_this_method": false}, "notes_on_the_results": {"notes": ["Every transition is moved up by 1.26 eV, which makes the least direct gap 4.46 eV, as in HSE06. The band gap in HSE06 is 4.40 eV, and without a phonon or the flip of a spin nothing is absorbed between the two.", "The transition across r²SCAN+U's least direct gap, at the zone-boundary point k = (0, 1, 0), is forbidden or nearly so: its Kane energy 2|p|²/m is under 0.01 eV. No transition at that point up to 3.0 eV higher has a mean Kane energy of 1 eV.", "Direct absorption that is under 1 per μm, but can still matter in a thick piece, begins at the least direct gap of 4.46 eV.", "Some polarisation reaches 1 per μm at 4.69 eV, and at 5.10 eV all of them do, a spread of 0.41 eV. The first polarisation lies at 30° from c and the last at 56° from a, 85° apart. In between, the strongest absorption falls back to 0.62 per μm, at 4.82 eV.", "The remaining notes are on the crystal's structure and ground state.", "The magnetic order is undecided, since the lowest states are too close to rank with confidence."]}, "run_times": {"this_property": ["HSE06 single point with band energies (42 atoms, 12 k-points, bands at 4 k-points, spin-polarised): 2.4 min on 16 vCPUs (AMD EPYC).", "r²SCAN+U single point with independent-particle optics (42 atoms, 96 k-points, 24-point k-mesh for the optics, 296 bands, k·p interpolation between the k-points, spin-polarised): 3.6 min on 16 vCPUs (AMD EPYC).", "r²SCAN+U single point with independent-particle optics (42 atoms, 96 k-points, 1 k-point for the optics, 90 empty bands, spin-polarised): 13 min on 32 vCPUs (Intel Xeon).", "Together these used 8.4 vCPU-hours."]}}